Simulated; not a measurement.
{"formula": "Na3VB6O13", "space_group": "P2_12_12_1", "property": "the band gap in the modified Becke–Johnson potential, a semilocal stand-in for a hybrid", "method": {"name": "the mBJ potential, starting from the crystal as relaxed in r²SCAN", "program": "VASP 6.6.1", "run_in": "mBJ", "in_general": "Tran and Blaha's potential (2009) is made for gaps. It is self-consistent on the ground state's structure and magnetic order, without spin–orbit coupling. In our tests against measured gaps, it erred by 0.2 eV without bias for 29 common s–p semiconductors, where r²SCAN was 0.55 too low. mBJ averaged 0.7 too low for wide-gap insulators, 0.4 for empty d shells and 1.3 for copper(I). Open d shells can be far off. VASP gives the potential and its levels, and our own scripts find the band edges.", "caveats": ["The authors of mBJ fitted its two parameters to the measured band gaps of 23 solids, and this crystal may have been among them."]}, "structure": {"cell": {"a": 7.657, "b": 10.181, "c": 12.463}, "sites": [["Na", "4a", 0.1306, 0.0046, 0.0196], ["Na", "4a", 0.2326, 0.291, 0.2638], ["Na", "4a", 0.243, 0.7261, 0.2621], ["V", "4a", 0.0502, 0.989, 0.7466], ["B", "4a", 0.0327, 0.6299, 0.0778], ["B", "4a", 0.033, 0.3707, 0.0767], ["B", "4a", 0.094, 0.0014, 0.2741], ["B", "4a", 0.1972, 0.2739, 0.5056], ["B", "4a", 0.1997, 0.7261, 0.5047], ["B", "4a", 0.2258, 0.5015, 0.9424], ["O", "4a", 0.0259, 0.8439, 0.8027], ["O", "4a", 0.0293, 0.1174, 0.3111], ["O", "4a", 0.0436, 0.0992, 0.8432], ["O", "4a", 0.0353, 0.8846, 0.3138], ["O", "4a", 0.1066, 0.8395, 0.497], ["O", "4a", 0.1117, 0.5003, 0.0414], ["O", "4a", 0.1138, 0.1574, 0.4916], ["O", "4a", 0.122, 0.5169, 0.8442], ["O", "4a", 0.1561, 0.3856, 0.4484], ["O", "4a", 0.1663, 0.7285, 0.0761], ["O", "4a", 0.1696, 0.2737, 0.0794], ["O", "4a", 0.1746, 0.6207, 0.4372], ["O", "4a", 0.2243, 0.0013, 0.1978]], "relaxed_in": "r²SCAN", "starting_structure": "a measured one from the Crystallography Open Database"}, "values": {"band_gap_in_mBJ_in_eV": 4.31, "excess_of_the_least_direct_gap_over_the_band_gap_in_mBJ_in_eV": 0}, "notes_on_the_results": {"notes": ["Band gap in mBJ, by VASP, on the structure that r²SCAN gave: 4.31 eV, direct, at Γ.", "The potential's strength c, which follows from the cell's mean of |∇ρ|/ρ, is 1.48. Becke and Johnson's own potential has c = 1.", "Band gap in r²SCAN itself, by our DFT code in the ground state: 3.85 eV, direct, at Γ."]}, "run_times": {"this_calculation": ["VASP, mBJ ground state and band-edge search (92 atoms, 12 k-points): 70 min on 16 vCPUs (Intel Xeon)."]}}